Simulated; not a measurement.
{"formula": "SrLa2Y", "space_group": "R-3m", "property": "a calculation that gave no result", "of": {"calculation": "the spins' linear response", "settings": {"transition": "Curie", "functional": "r2SCAN"}}, "method": {"name": "the spins' linear response, for the crystal as relaxed in r²SCAN", "program": "dft"}, "caution": "The crystal's structure or ground state is in some doubt; see the notes after the results.", "structure": {"cell": {"a": 3.823, "c": 38.467}, "sites": [["Sr", "3a", 0, 0, 0], ["La", "6c", 0, 0, 0.2429], ["Y", "3b", 0, 0, 0.5]], "relaxed_in": "r²SCAN", "starting_structure": "a calculated one from the Alexandria database"}, "ground_state": {"method": "r²SCAN", "program": "dft", "energy_above_hull_meV_per_atom": 97, "magnetic_order": "ferromagnetic", "kind_of_order_is_decided_in_this_method": false}, "notes_on_the_results": {"notes": ["The calculation in r²SCAN gave no ordering temperature. In this calculation the moments die, so there is nothing to couple.", "The remaining notes are on the crystal's structure and ground state.", "The magnetic order is undecided, since a rougher run with opposed spins, which are slight within the atomic spheres, ended near or below parallel spins and wasn't followed up. DFT often gives a metal weak moments that the real one lacks, so this one's may not be real."]}, "run_times": {"this_calculation": ["r²SCAN single point (4 atoms, 98 k-points, spin-polarised, light settings): 11 s on 4 vCPUs (Intel Xeon)."]}}